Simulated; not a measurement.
{"formula": "YRuZn2", "space_group": "Pnma", "property": "plasma frequency and Fermi velocity", "method": {"name": "r²SCAN", "program": "The DFT code and BoltzTraP2 26.3.1", "known_error": "In our tests on 28 metals, its plasma frequencies missed the measured ones by 13% in the median and were mostly too high, most of all in the magnets Fe and FeSn, at 1.7 and 2.6 times the measured."}, "notes": ["BoltzTraP2 interpolated the bands from 819 irreducible k-points. The sums over the Fermi surface are at 300 K, without spin–orbit coupling. The plasma frequency is Drude's, unscreened. All electrons are taken to have one mean free path λ, which isn't calculated. Correlations that make electrons heavier are left out."], "structure": {"cell": {"a": 7.416, "b": 7.156, "c": 5.437}, "sites": [["Y", "4c", 0.0457, 0.25, 0.1037], ["Ru", "4c", 0.3738, 0.25, 0.846], ["Zn", "8d", 0.1624, 0.0561, 0.5876]], "relaxed_in": "r²SCAN", "starting_structure": "a calculated one from the Alexandria database"}, "values": {"plasma_frequency_eV": 2.9, "rms_fermi_velocity_1e5_m_per_s": 3.29, "resistivity_times_mean_free_path_1e-16_ohm_m2": 20.3, "lowest_plasma_frequency_eV": 2.17, "highest_plasma_frequency_eV": 3.58, "resistivity_times_mean_free_path_along_best_axis_1e-16_ohm_m2": 13.2, "resistivity_times_mean_free_path_along_worst_axis_1e-16_ohm_m2": 33.7}, "ground_state": {"method": "r²SCAN", "program": "dft", "energy_above_hull_meV_per_atom": 30, "magnetic_order": "none"}, "notes_on_the_results": {"notes": ["The plasma frequency is 3.58 eV along a, 2.79 along b and 2.17 along c, with a root mean square of 2.90. On their own k-mesh, these sums have 0.54 states per eV and atom at the Fermi level.", "The resistivity times λ is 13.2 × 10⁻¹⁶ Ω m² along a, 23.7 along b and 33.7 along c, with a harmonic mean of 20.3."]}, "run_times": {"this_property": ["r²SCAN single point with band energies, 7 runs (16 atoms, 160 k-points): from 14 s (bands at 60 k-points) to 50 s (bands at 819 k-points) on 16 vCPUs (AMD EPYC), summing to 3.2 min.", "BoltzTraP2, band interpolation and Boltzmann transport, 4 runs (16 atoms, 7 bands): from 2 s (60 irreducible k-points) to 5 s (819 irreducible k-points) on 4 vCPUs (AMD EPYC), summing to 13 s.", "Together these used 52 vCPU-minutes."]}}